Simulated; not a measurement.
{"formula": "Mg2Ag3Al", "space_group": "Cmcm", "property": "Bader charges", "method": {"name": "r²SCAN, with Bader's analysis of the density", "program": "our DFT code", "known_error": "In our tests on over 100 crystals, our DFT code's and VASP's mean charges of an element differed by 0.01 e in the median, and by about 0.3 e at most, in perchlorates, where our DFT code's match a calculation with all the electrons."}, "notes": ["A Bader charge is not an oxidation state: in a salt it's usually smaller, and in an alloy it also counts how the atoms share the space.", "Our own script averages the atoms' charges, and gives any maximum of the density on a bond between two like atoms of a non-metal or metalloid to those atoms.", "Electrons between the atoms, as in an electride, count as an atom's unless the density has a maximum there."], "caution": "The crystal's structure or ground state is in some doubt; see the notes after the results.", "values": {"mean_charges_e": {"Mg": 1.52, "Ag": -0.96, "Al": -0.14}, "mean_basin_volumes_Å3": {"Mg": 6.4, "Ag": 24.1, "Al": 20.7}}, "structure": {"cell": {"a": 9.073, "b": 5.195, "c": 8.987}, "sites": [["Mg", "8g", 0.1675, 0.1635, 0.25], ["Ag", "4a", 0, 0, 0], ["Ag", "8e", 0.3388, 0, 0], ["Al", "4c", 0, 0.6652, 0.25]], "relaxed_in": "r²SCAN", "starting_structure": "a calculated one from the Alexandria database"}, "ground_state": {"method": "r²SCAN", "program": "our DFT code", "energy_above_hull_meV_per_atom": 76, "magnetic_order": "none"}, "notes_on_the_results": {"notes": ["The remaining notes are on the crystal's structure and ground state.", "Another structure of this formula, one from Alexandria in space group Cmmm, lies 64 meV per atom below the crystal."]}, "run_times": {"this_property": ["Our DFT code, r²SCAN single point with Bader charges (12 atoms, 500 k-points): 9 s on 16 vCPUs (Intel Xeon)."]}}